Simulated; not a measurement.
{"formula": "Ni3GaAl2", "space_group": "P4/mmm", "property": "plasma frequency and Fermi velocity", "method": {"name": "r²SCAN", "program": "The DFT code and BoltzTraP2 26.3.1", "known_error": "In our tests on 28 metals, its plasma frequencies missed the measured ones by 13% in the median and were mostly too high, most of all in the magnets Fe and FeSn, at 1.7 and 2.6 times the measured."}, "notes": ["BoltzTraP2 interpolated the bands from 1734 irreducible k-points. The sums over the Fermi surface are at 300 K, without spin–orbit coupling. The plasma frequency is Drude's, unscreened. All electrons are taken to have one mean free path λ, which isn't calculated. Correlations that make electrons heavier are left out."], "values": {"plasma_frequency_eV": 6.85, "rms_fermi_velocity_1e5_m_per_s": 7.3, "resistivity_times_mean_free_path_1e-16_ohm_m2": 7.81, "lowest_plasma_frequency_eV": 6.56, "highest_plasma_frequency_eV": 7.0, "resistivity_times_mean_free_path_along_best_axis_1e-16_ohm_m2": 7.49, "resistivity_times_mean_free_path_along_worst_axis_1e-16_ohm_m2": 8.56}, "structure": {"cell": {"a": 2.873, "c": 8.568}, "sites": [["Ni", "1a", 0, 0, 0], ["Ni", "2g", 0, 0, 0.3327], ["Ga", "1d", 0.5, 0.5, 0.5], ["Al", "2h", 0.5, 0.5, 0.166]], "relaxed_in": "r²SCAN", "starting_structure": "a calculated one from the Alexandria database"}, "ground_state": {"method": "r²SCAN", "program": "dft", "energy_above_hull_meV_per_atom": 10, "magnetic_order": "none"}, "notes_on_the_results": {"notes": ["The plasma frequency is 7.00 eV in the ab plane and 6.56 along c, with a root mean square of 6.85. On their own k-mesh, these sums have 0.40 states per eV and atom at the Fermi level.", "The resistivity times λ is 7.49 × 10⁻¹⁶ Ω m² in the ab plane and 8.56 along c, with a harmonic mean of 7.81."]}, "run_times": {"this_property": ["r²SCAN single point with band energies, 5 runs (6 atoms, 588 k-points): from 10 s (bands at 112 k-points) to 16 s (bands at 320 k-points) on 4 vCPUs (AMD EPYC), summing to 68 s.", "r²SCAN single point with band energies, 2 runs (6 atoms, 588 k-points): 7 s (bands at 676 k-points) and 12 s (bands at 1,734 k-points) on 16 vCPUs (AMD EPYC).", "BoltzTraP2, band interpolation and Boltzmann transport, 4 runs (6 atoms, 4 bands): from 9 s (112 irreducible k-points) to 33 s (1,734 irreducible k-points) on 4 vCPUs (AMD EPYC), summing to 67 s.", "Together these used 14 vCPU-minutes."]}}